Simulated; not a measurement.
{"formula": "MgGe(SO4)3", "space_group": "R3c", "property": "spin–orbit splittings at the band edges", "method": {"name": "r²SCAN with spin–orbit coupling", "program": "dft", "known_error": "In our tests on 11 semiconductors with no atom heavier than tellurium, r²SCAN's split-off energies were typically 5% under the measured ones (in Carrier and Wei, arXiv:cond-mat/0403409), while its gaps are usually too narrow, and its spin splittings have had only one test against measurement (Sakano et al., arXiv:1205.3005)."}, "notes": ["The bands, and so the gap, were made self-consistent with spin–orbit coupling, with no atom moved.", "The remaining notes are on the crystal's structure and ground state.", "The gap in r²SCAN is typically 20 to 30% too narrow, by our tests."], "caution": "The crystal's structure or ground state is in some doubt; see the notes after the results.", "values": {"r²SCAN_gap_without_the_coupling_eV": 3.62, "r²SCAN_gap_with_the_coupling_eV": 3.62, "valence_top_at": "Γ", "conduction_bottom_at": "Γ", "valence_spin_splitting_meV": 0, "valence_spin_splitting_coefficient_α_eV_Å": "under 0.05", "conduction_spin_splitting_meV": 0, "conduction_spin_splitting_coefficient_α_eV_Å": "under 0.05"}, "structure": {"cell": {"a": 8.139, "c": 22.682}, "sites": [["Mg", "6a", 0, 0, 0.0018], ["Ge", "6a", 0, 0, 0.2024], ["S", "18b", 0.0625, 0.3688, 0.2724], ["O", "18b", 0.0537, 0.2137, 0.5592], ["O", "18b", 0.0902, 0.207, 0.2543], ["O", "18b", 0.1009, 0.463, 0.6242], ["O", "18b", 0.1988, 0.4431, 0.3247]], "relaxed_in": "r²SCAN", "starting_structure": "a calculated one from the Materials Project"}, "ground_state": {"method": "r²SCAN", "program": "dft", "energy_above_hull_meV_per_atom": 3, "magnetic_order": "none"}, "notes_on_the_results": {"notes": ["Without the coupling, neither edge is a threefold level that lies clear of the other bands, so no split-off energy is given.", "Spins at the valence edge: the band's two branches lie within 1 meV of each other. Near Γ they have no splitting that is linear in k, or one with a coefficient under 0.05 eV Å. The fit gives about 0.006, which is too small to be resolved here.", "Spins at the conduction edge: the band's two branches lie within 1 meV of each other. Near Γ they have no splitting that is linear in k, or one with a coefficient under 0.05 eV Å.", "The remaining notes are on the crystal's structure and ground state.", "The crystal's relaxation moved far from the starting structure."]}, "run_times": {"this_property": ["r²SCAN+SOC single point with band energies (34 atoms, 25 k-points, with a search for the band edges over many further k-points): 84 s on 16 vCPUs (AMD EPYC)."]}}